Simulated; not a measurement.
{"formula": "PrC6N9", "space_group": "Cmcm", "property": "Bader charges", "method": {"name": "r²SCAN, with Bader's analysis of the density", "program": "our DFT code", "known_error": "In our tests on ten compounds of lanthanides with 4f in the core, our DFT code's charge on the lanthanide was 0.03 to 0.08 e higher than VASP's, and no other element's differed by more."}, "notes": ["Sites are numbered by element in the order of the structure's list, and are given only where an element's atoms differ by 0.05 e or more.", "A Bader charge is not an oxidation state: in a salt it's usually smaller, and in an alloy it also counts how the atoms share the space.", "Our own script averages the atoms' charges, and gives any maximum of the density on a bond between two like atoms of a non-metal or metalloid to those atoms.", "The remaining notes are on the crystal's structure and ground state.", "Pr is calculated as trivalent, with its 4f electrons held in the core, so their moment and levels are left out. Its PAW file is pslibrary's, regenerated with an added f projector that was set by agreement with VASP.", "The gap in r²SCAN is usually too narrow, but the 4f levels that are left out, above all Pr's and Tb's, can really lie inside a wide gap, and make the real one narrower still."], "values": {"mean_charges_e": {"Pr": 2.35, "C": 1.79, "N": -1.45}, "charges_of_unlike_sites_e": {"N1": -1.51, "N2": -1.52, "N3": -1.43, "N4": -1.42}, "mean_basin_volumes_Å3": {"Pr": 17.2, "C": 7.2, "N": 18.5}}, "structure": {"cell": {"a": 7.902, "b": 11.626, "c": 10.304}, "sites": [["Pr", "4c", 0, 0.2138, 0.25], ["C", "8g", 0.1417, 0.9146, 0.25], ["C", "16h", 0.1427, 0.3554, 0.5493], ["N", "4c", 0, 0.9714, 0.25], ["N", "8f", 0, 0.3416, 0.0113], ["N", "8g", 0.2271, 0.3691, 0.25], ["N", "16h", 0.2234, 0.1357, 0.0956]], "relaxed_in": "r²SCAN", "starting_structure": "a calculated one from the Materials Project"}, "ground_state": {"method": "r²SCAN", "program": "our DFT code", "energy_above_hull_meV_per_atom": 277, "magnetic_order_without_4f_moments": "none"}, "notes_on_the_results": {"notes": ["The basins leave out 4% of the cell, where the density is under 0.001 electrons per bohr³."]}, "run_times": {"this_property": ["Our DFT code, r²SCAN single point with Bader charges (32 atoms, 96 k-points): 20 s on 16 vCPUs (Intel Xeon)."]}}